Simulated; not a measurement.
{"formula": "C2H8Cl5Hg2N", "space_group": "P2_1/c", "property": "relaxed structure and formation energy", "method": {"name": "r²SCAN+rVV10", "program": "dft", "known_error": "On molecular and organic crystals with hydrogen in our tests, none with a Hubbard U, it put 14 formation energies 0.1 eV per atom below their measured enthalpies, and made volumes 5% too small, on average. Its competing phases and elements may have used any of our builds. Put on one zero, their energies agreed within 0.13 meV per atom in nine of ten, but about one magnetic run in fifty ended in another state."}, "notes": ["The values with spin–orbit coupling rest on a further run, with no atom moved. All the others leave it out.", "The hull is built from a list of measured and predicted phases of these elements, in the same method. Most of those were relaxed by a learned potential and then loosely by DFT, which in a few left the potential's cell as it was.", "The formation energy leaves out zero-point energy, which matters with so much hydrogen, and in our tests those of compounds rich in N–H bonds lay 0.06 to 0.19 eV per atom below their measured enthalpies.", "An organic compound can lie far above the hull and still keep, since its bonds change only over high barriers.", "The groups are judged by their atoms' distances, and leave out bonds to metals.", "A label such as H1 counts that element's sites, in the structure's order.", "Our list of phases has no other structure of this formula, so none was compared.", "The gap in r²SCAN+rVV10 is typically 20 to 30% too narrow, by our tests."], "structure": {"cell": {"a": 10.381, "b": 6.867, "c": 16.427, "beta": 112.01}, "sites": [["N", "4e", 0.0984, 0.1863, 0.1535], ["H", "4e", -0.0074, 0.5508, 0.6803], ["H", "4e", 0.0377, 0.1819, 0.5293], ["H", "4e", 0.0795, 0.6007, 0.6073], ["H", "4e", 0.0438, 0.2144, 0.6747], ["H", "4e", 0.079, 0.537, 0.4295], ["H", "4e", 0.1925, 0.1746, 0.0606], ["H", "4e", 0.1964, 0.0921, 0.6091], ["H", "4e", 0.1898, 0.1556, 0.2055], ["Hg", "4e", 0.3347, 0.6158, 0.9068], ["Hg", "4e", 0.496, 0.1026, 0.8545], ["C", "4e", 0.0166, 0.0041, 0.1257], ["C", "4e", 0.1339, 0.2213, 0.5828], ["Cl", "4e", 0.1115, 0.4641, 0.8551], ["Cl", "4e", 0.2782, 0.7261, 0.5571], ["Cl", "4e", 0.2686, 0.5414, 0.2966], ["Cl", "4e", 0.4049, 0.0478, 0.269], ["Cl", "4e", 0.4351, 0.2452, 0.5199]], "relaxed_in": "r²SCAN+rVV10", "before_relaxation": {"source": "a calculated one from the Materials Project", "space_group": "P2_1/c", "cell": {"a": 10.725, "b": 7.339, "c": 18.077, "beta": 112.98}, "sites": [["N", "4e", 0.1125, 0.1827, 0.1558], ["H", "4e", 0.039, 0.5689, 0.6791], ["H", "4e", 0.0444, 0.1769, 0.5444], ["H", "4e", 0.0576, 0.5563, 0.5852], ["H", "4e", 0.0672, 0.2283, 0.6818], ["H", "4e", 0.0804, 0.5602, 0.402], ["H", "4e", 0.1963, 0.1904, 0.0679], ["H", "4e", 0.2018, 0.0979, 0.6186], ["H", "4e", 0.2061, 0.1436, 0.2005], ["Hg", "4e", 0.3438, 0.6169, 0.9031], ["Hg", "4e", 0.4997, 0.1218, 0.8477], ["C", "4e", 0.0255, 0.0175, 0.1273], ["C", "4e", 0.1405, 0.2183, 0.5919], ["Cl", "4e", 0.1186, 0.5048, 0.8497], ["Cl", "4e", 0.2793, 0.7099, 0.5612], ["Cl", "4e", 0.2811, 0.5209, 0.3007], ["Cl", "4e", 0.4021, 0.047, 0.2694], ["Cl", "4e", 0.4389, 0.2357, 0.5209]]}}, "values": {"formation_energy_eV_per_atom": -0.546, "energy_above_hull_meV_per_atom": 42, "cohesive_energy_eV_per_atom": 3.15, "band_gap_eV": 2.94, "gap_is_direct": false, "least_direct_gap_eV": 2.97, "density_g_per_cm3": 3.82, "volume_Å3_per_atom": 15.08, "magnetic_order": "none", "formation_energy_with_spin_orbit_eV_per_atom": -0.544, "band_gap_with_spin_orbit_eV": 2.9, "least_direct_gap_with_spin_orbit_eV": 2.94, "covalent_groups_of_non_metals_per_formula_unit": {"C2H8N": 1}, "dimensions_of_bonding": 1, "is_polar": false, "nearest_neighbours_Å": {"N–H": 1.03, "H–C": 1.08, "H–Cl": 2.21, "Hg–Cl": 2.39}, "neighbours": {"N": "2 H at 1.03 Å (108° apart) and 2 C at 1.49 Å (C–N–C 114°)", "H1, H2, H3, H5, H6 and H7": "1 C at 1.08 to 1.09 Å", "H4": "1 N at 1.03 Å, facing 1 Cl at 2.28 Å (N–H···Cl 150°)", "H8": "1 N at 1.03 Å, facing 1 Cl at 2.21 Å (N–H···Cl 156°)", "Hg1 and Hg2": "6 Cl (2 at 2.39 to 2.41 and 4 at 2.76 to 3.19 Å, the nearest two 167 to 171° apart)", "C1 and C2": "3 H at 1.08 to 1.09 Å and 1 N at 1.49 Å", "Cl1": "1 H at 2.28 Å (bonded to another atom) and 1 Hg at 2.39 Å", "Cl2 and Cl3": "2 Hg (1 at 2.40 and 1 at 2.89 to 2.95 Å) (97 to 100° apart)", "Cl4": "1 H at 2.21 Å (bonded to another atom) and 3 Hg (1 at 2.76, 1 at 2.79 and 1 at 2.86 Å)", "Cl5": "4 Hg (1 at 2.41 and 3 at 3.04 to 3.19 Å)"}, "shortest_distances_of_other_pairs_Å": {"Hg–Hg": 3.97}, "lowest_mixture_of_other_formulas": [{"formula": "HgCl2", "space_group": "Pnma", "share_of_atoms": 0.333, "formation_energy_eV_per_atom": -0.845, "structure_is_from": "the Materials Project"}, {"formula": "NH4Cl", "space_group": "P-43m", "share_of_atoms": 0.333, "formation_energy_eV_per_atom": -0.706, "structure_is_from": "the Materials Project"}, {"formula": "CH4", "space_group": "I-43m", "share_of_atoms": 0.278, "formation_energy_eV_per_atom": -0.258, "structure_is_from": "the Materials Project"}, {"formula": "C", "share_of_atoms": 0.056}], "energy_above_that_mixture_meV_per_atom": 42}, "notes_on_the_results": {"notes": ["DFT reaches this structure both by itself and after a learned potential has taken the relaxation's first steps. No distortion of lower symmetry was looked for, except any that an order of spins or orbitals brings, so the crystal may be unstable against one.", "Through its 6 Cl, Hg1 shares edges with 4 Hg, and corners with 2 Hg (Hg–Cl–Hg 135 to 172°). Through its 6 Cl, Hg2 shares edges with 4 Hg, and corners with 4 Hg (Hg–Cl–Hg 123 to 172°). That count leaves out N and C.", "The strongest bonds, judged by their lengths, form chains and separate C₂H₈N groups, and the shortest contact between those is H–Cl at 2.21 Å. Between atoms other than H it is Hg–Cl at 2.95 Å.", "The formation energy is relative to N₂ molecules, H₂ molecules, solid Hg, graphite and Cl₂ molecules.", "No moments survive from a start with parallel spins.", "The band gap is indirect, from a point near k = (0, 0.2, 0) to Γ. At their nearest, the two edges' k-points lie 0.18 Å⁻¹ apart. The least direct gap lies at Γ. Here k is in the reciprocal axes of the conventional cell."]}, "run_times": {"relaxation_and_ground_state": ["The learned potential PET-MAD, first guess at the structure, which DFT may not use (72 atoms): 33 s on 4 vCPUs (AMD EPYC).", "r²SCAN+rVV10 single point, 3 runs (72 atoms): from 9 s (9 k-points) to 24 s (12 k-points, spin-polarised) on 16 vCPUs (AMD EPYC), summing to 52 s.", "r²SCAN+rVV10 relaxation, 4 runs (72 atoms): from 14 s (9 k-points, 2 steps) to 48 s (12 k-points, 12 steps) on 16 vCPUs (AMD EPYC), summing to 2.1 min.", "r²SCAN+rVV10 single point with band energies, 2 runs (72 atoms, 12 k-points): 20 s (bands at 15 k-points) and 47 s (bands at 55 k-points) on 16 vCPUs (AMD EPYC).", "r²SCAN+rVV10+SOC single point with band energies (72 atoms, 9 k-points, bands at 12 k-points): 50 s on 16 vCPUs (AMD EPYC).", "Together these used 81 vCPU-minutes."]}}